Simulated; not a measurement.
{"formula": "CdCr2SeS3", "space_group": "Imm2", "property": "orbital make-up of the electronic states", "method": {"name": "r²SCAN, with Löwdin's projections of the states", "program": "our DFT code", "known_error": "In our tests on 61 crystals, our DFT code and VASP agreed within 0.05 eV on a centre and 1 point on a share nine times in ten, but another choice of orbitals often changes a share by 10 to 60% of itself, and typically moves a centre by 0.1 eV, or by 0.3 for an early metal's d and 0.7 for a metal's p."}, "notes": ["Our DFT code projects the states on free atoms' orbitals, made orthogonal by Löwdin's method, and our own script averages over energy, so counts and shares are approximate.", "A shell's centre is the mean energy of the middle 80% of its filled states, over all its element's atoms, and its marks are the means around their 10% and 90% points. Its count includes its share of the bonds, so a formally empty shell has one too.", "In our tests against measurement (in arXiv:1505.05245 and arXiv:2007.11150), r²SCAN put the d states of Zn and Cd 1.6 to 3.2 eV too high.", "Energies are from the valence-band top, and states are counted down to −17 eV. A shell may have gaps between its marks, so its centre is a mean and needn't be a level. Weight in a distant band can pull a mark far out, and the centre too.", "The shares of the highest filled and the lowest empty state are means over any states that are degenerate with them. Those within 0.3 eV can differ, since a flatter band nearby can outweigh that state.", "The rest of the states lies in shells that aren't named, such as most elements' outer s, or in no orbital, as between the atoms. At the lowest empty state it is so large that the named shells are a poor description. Most metals' empty p shells aren't projected on, so their neighbours' counts and shares take in part of that weight.", "These states are calculated without spin–orbit coupling, which would split Se 4p.", "The remaining notes are on the crystal's structure and ground state.", "r²SCAN can choose the wrong magnetic order, or give one to a crystal that really has none."], "caution": "The crystal's structure or ground state is in some doubt; see the notes after the results.", "values": {"filled_shells": {"Cd 4d": {"electrons_per_atom": 10.0, "centre_eV": -8.22, "lower_mark_eV": -8.4, "upper_mark_eV": -7.8}, "Cr 3d": {"electrons_per_atom": 4.7, "centre_eV": -2.03, "lower_mark_eV": -4.9, "upper_mark_eV": -0.8}, "Se 4p": {"electrons_per_atom": 4.8, "centre_eV": -2.47, "lower_mark_eV": -4.7, "upper_mark_eV": -0.6}, "S 3p": {"electrons_per_atom": 4.8, "centre_eV": -2.86, "lower_mark_eV": -4.9, "upper_mark_eV": -0.9}}, "shares_within_0.3_eV_of_the_valence_band_top_percent": {"S 3p": 48, "Cr 3d": 24, "Se 4p": 24, "Cd 4d": 1, "the rest": 3}, "shares_within_0.3_eV_of_the_conduction_band_bottom_percent": {"Cr 3d": 60, "S 3p": 14, "Se 4p": 3, "the rest": 22}, "shares_of_the_highest_filled_state_percent": {"S 3p": 57, "Se 4p": 37, "Cd 4d": 2, "Cr 3d": 2, "the rest": 2}, "shares_of_the_lowest_empty_state_percent": {"Cr 3d": 53, "S 3p": 1, "the rest": 46}, "other_spins_edge_below_the_valence_band_top_eV": 0.06, "other_spins_edge_above_the_conduction_band_bottom_eV": 0.06, "top_and_bottom_have_opposite_spins": true}, "structure": {"cell": {"a": 7.343, "b": 7.386, "c": 10.411}, "sites": [["Cd", "2a", 0, 0, 0], ["Cd", "2b", 0, 0.5, 0.275], ["Cr", "4c", 0.2484, 0, 0.3991], ["Cr", "4d", 0, 0.2436, 0.645], ["Se", "4c", 0.2731, 0, 0.1565], ["S", "4c", 0.2217, 0, 0.6327], ["S", "4d", 0, 0.2173, 0.413], ["S", "4d", 0, 0.286, 0.877]], "relaxed_in": "r²SCAN", "starting_structure": "a calculated one from the Materials Project"}, "ground_state": {"method": "r²SCAN", "program": "our DFT code", "energy_above_hull_meV_per_atom": 8, "magnetic_order": "ferromagnetic"}, "notes_on_the_results": {"notes": ["The remaining notes are on the crystal's structure and ground state.", "Without a U, the gap in r²SCAN of a compound with moments on an open d shell can be several times too narrow."]}, "run_times": {"this_property": ["Our DFT code, r²SCAN single point with density of states (14 atoms, 5×5×5 k-mesh, 11×11×11 k-mesh for the density of states, spin-polarised): 3.5 min on 16 vCPUs (Intel Xeon)."]}}